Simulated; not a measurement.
{"formula": "La3Y2Mg3", "space_group": "Immm", "property": "Bader charges", "method": {"name": "r²SCAN, with Bader's analysis of an all-electron density by linearised augmented plane waves (LAPW), on the structure that was relaxed by PAW", "program": "The DFT code, after a first analysis in the DFT code", "known_error": "LAPW is used since a first analysis by PAW showed a very flat density between the atoms. There a small change of the density can create, remove or multiply the electrons outside the atoms, and the DFT code warns that even a small error or strain can change an atom's charge by over 1 e. We give no figure for LAPW's own error, and these values are for one functional, one volume and one k-mesh, and for its default basis. A larger basis can still change or remove a faint maximum."}, "notes": ["Sites are numbered by element in the order of the structure's list, and are given only where an element's atoms differ by 0.05 e or more.", "A Bader charge is not an oxidation state: in a salt it's usually smaller, and in an alloy it also counts how the atoms share the space.", "Our own script averages the atoms' charges, and gives any maximum of the density on a bond between two like atoms of a non-metal or metalloid to those atoms.", "Electrons between the atoms, as in an electride, count as an atom's unless the density has a maximum there."], "caution": "The crystal's structure or ground state is in some doubt; see the notes after the results.", "structure": {"cell": {"a": 3.858, "b": 5.723, "c": 23.122}, "sites": [["La", "2a", 0, 0, 0], ["La", "4j", 0.5, 0, 0.3744], ["Y", "4i", 0, 0, 0.2352], ["Mg", "2c", 0.5, 0.5, 0], ["Mg", "4j", 0.5, 0, 0.1217]], "relaxed_in": "r²SCAN", "starting_structure": "a calculated one from the Alexandria database"}, "values": {"mean_charges_e": {"La": 0.57, "Y": 0.21, "Mg": -0.71}, "charges_of_unlike_sites_e": {"La1": 0.6, "La2": 0.55, "Mg1": -0.59, "Mg2": -0.77}, "mean_basin_volumes_Å3": {"La": 33.5, "Y": 31.6, "Mg": 30.6}}, "ground_state": {"method": "r²SCAN", "program": "dft", "energy_above_hull_meV_per_atom": 24, "magnetic_order": "ferromagnetic", "kind_of_order_is_decided_in_this_method": false}, "notes_on_the_results": {"notes": ["LAPW finds no maxima of the density that belong to no atom, but a small change of the density could create some.", "A run by PAW on the same build, with a cutoff of 700 eV, has no electrons outside the atoms, and the same charges within 0.01 e.", "The LAPW run was spin-polarised, and its cell of 8 atoms ended with an absolute magnetisation of 1.06 μB, for the first analysis's 1.03. Its warning lost_moment compares with the moments that it began with.", "The remaining notes are on the crystal's structure and ground state.", "The magnetic order is undecided, since the lowest states are too close to rank with confidence. DFT often gives a metal weak moments that the real one lacks, so this one's may not be real."]}, "run_times": {"this_property": ["r²SCAN single point with Bader charges (8 atoms, 400 k-points, spin-polarised): 49 s on 16 vCPUs (AMD EPYC).", "r²SCAN all-electron LAPW single point with Bader charges (8 atoms, 400 k-points, spin-polarised): 8.0 min on 4 vCPUs (Intel Xeon).", "r²SCAN single point with Bader charges (8 atoms, 400 k-points, spin-polarised, 700 eV cutoff): 3.6 min on 4 vCPUs (Intel Xeon).", "Together these used 60 vCPU-minutes."]}}